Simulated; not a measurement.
{"formula": "MgRhIrSi", "space_group": "F-43m", "property": "orbital make-up of the electronic states", "method": {"name": "r²SCAN, with Löwdin's projections of the states", "program": "our DFT code", "known_error": "In our tests on 61 crystals, our DFT code and VASP agreed within 0.05 eV on a centre and 1 point on a share nine times in ten, but another choice of orbitals often changes a share by 10 to 60% of itself, and typically moves a centre by 0.1 eV, or by 0.3 for an early metal's d and 0.7 for a metal's p."}, "notes": ["Our DFT code projects the states on free atoms' orbitals, made orthogonal by Löwdin's method, and our own script averages over energy, so counts and shares are approximate.", "A shell's centre is the mean energy of the middle 80% of its filled states, over all its element's atoms, and its marks are the means around their 10% and 90% points. Its count includes its share of the bonds, so a formally empty shell has one too.", "Energies are from the Fermi level, and states are counted down to −12 eV, or −17 for Si 3p. A shell may have gaps between its marks, so its centre is a mean and needn't be a level. Weight in a distant band can pull a mark far out, and the centre too.", "Densities of states are of both spins, and are converged to about 5%, except beside narrow peaks and in dips. Those at the Fermi level are averaged over about 0.1 eV, so beside a steep edge they take in its tail.", "The rest of the states lies in shells that aren't named, such as most elements' outer s, or in no orbital, as between the atoms. Most metals' empty p shells aren't projected on, so their neighbours' counts and shares take in part of that weight.", "These states are calculated without spin–orbit coupling, which would split Ir 5d."], "structure": {"cell": {"a": 5.966}, "sites": [["Mg", "4a", 0, 0, 0], ["Rh", "4c", 0.25, 0.25, 0.25], ["Ir", "4d", 0.75, 0.75, 0.75], ["Si", "4b", 0.5, 0.5, 0.5]], "relaxed_in": "r²SCAN", "starting_structure": "a calculated one from the Alexandria database"}, "values": {"filled_shells": {"Rh 4d": {"electrons_per_atom": 8.6, "centre_eV": -3.66, "lower_mark_eV": -6.2, "upper_mark_eV": -2.0}, "Ir 5d": {"electrons_per_atom": 8.4, "centre_eV": -3.86, "lower_mark_eV": -6.3, "upper_mark_eV": -2.0}, "Si 3p": {"electrons_per_atom": 3.0, "centre_eV": -5.58, "lower_mark_eV": -7.6, "upper_mark_eV": -2.2}}, "states_at_the_fermi_level_per_eV_per_atom": 0.33, "mean_states_per_eV_per_atom_in_ranges_from_the_fermi_level": {"−1.5 to 0 eV": 0.17, "−0.3 to 0 eV": 0.19, "0 to 0.3 eV": 0.53, "0 to 1.5 eV": 0.48}, "shares_at_the_fermi_level_percent": {"Rh 4d": 42, "Ir 5d": 31, "Si 3p": 15, "the rest": 13}, "states_at_the_fermi_level_per_eV_per_atom_of_its_element": {"Rh 4d": 0.54, "Ir 5d": 0.4, "Si 3p": 0.19}}, "ground_state": {"method": "r²SCAN", "program": "our DFT code", "energy_above_hull_meV_per_atom": 38, "magnetic_order": "none"}, "notes_on_the_results": {"notes": ["Within 1.5 eV of the Fermi level the density of states, per eV and atom and averaged over about 0.1 eV, is highest (0.66) at +0.35 eV. It stays above half of that from +0.03 to +1.38 eV. Within 1.5 eV of the Fermi level it is lowest (0.12) at −0.40 eV."]}, "run_times": {"this_property": ["Our DFT code, r²SCAN single point with density of states (4 atoms, 10×10×10 k-mesh, 19×19×19 k-mesh for the density of states): 13 s on 4 vCPUs (AMD EPYC)."]}}